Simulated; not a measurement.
{"formula": "La2TiO5", "space_group": "Pnma", "property": "band gap", "method": {"name": "HSE06, without phonons or spin–orbit coupling, but for the values that name the coupling", "program": "dft", "known_error": "In our tests on 35 oxides of early transition metals to which it gave over 4 eV, HSE06's gap was always wider than the measured one, mostly an edge of absorption, by 1.0 eV on average."}, "notes": ["HSE06's band edges were sought on its k-mesh, at points where the ground state's bands lie at or near their edges, and where its own levels pointed to a narrower gap. So a place that symmetry doesn't fix is usually taken from those bands, and is only rough.", "Coordinates of k are in the reciprocal axes of the conventional cell."], "values": {"band_gap_eV": 5.12, "gap_type": "indirect", "valence_top_at": "near k = (0.25, 0.32, 0)", "conduction_bottom_at": "Γ", "least_direct_gap_eV": 5.26, "least_direct_gap_at": "Γ", "band_gap_with_spin_orbit_eV": 5.12}, "structure": {"cell": {"a": 11.037, "b": 3.929, "c": 11.432}, "sites": [["La", "4c", 0.096, 0.25, 0.2157], ["La", "4c", 0.1364, 0.25, 0.5607], ["Ti", "4c", 0.1934, 0.25, 0.8722], ["O", "4c", 0.0384, 0.25, 0.83], ["O", "4c", 0.2264, 0.25, 0.0337], ["O", "4c", 0.2618, 0.25, 0.3758], ["O", "4c", 0.281, 0.25, 0.7298], ["O", "4c", 0.4915, 0.25, 0.102]], "relaxed_in": "r²SCAN", "starting_structure": "a measured one from the Crystallography Open Database"}, "ground_state": {"method": "r²SCAN", "program": "dft", "energy_above_hull_meV_per_atom": 0, "band_gap_eV": 3.84, "magnetic_order": "none"}, "notes_on_the_results": {"notes": ["Spin–orbit coupling doesn't change the gap in r²SCAN on this structure, and so is taken not to change HSE06's."]}, "run_times": {"this_property": ["HSE06 single point with band energies (32 atoms, 12 k-points, bands at 2 k-points): 3.1 min on 16 vCPUs (AMD EPYC).", "r²SCAN+SOC single point with band energies (32 atoms, 20 k-points, with a search for the band edges): 23 min on 16 vCPUs (AMD EPYC).", "Together these used 6.9 vCPU-hours.", "Of these, the runs added for a study of the band edges with spin–orbit coupling used 6.1 vCPU-hours."]}}